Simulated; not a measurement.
{"property": "migration barrier of a dopant or an impurity", "host": "SiGe", "host_structure": "ordered zinc-blende", "guest": "S", "defect": "interstitial S", "charge": 0, "unpaired_electrons": 0, "choice_of_charge": "A rough first look in r²SCAN tried the charges +2, 0 and −2, and set aside −2, for which it had no lowest form that held its carriers. This one was taken as the lowest of the rest over part of the gap. It needn't be the stable one at a given Fermi level.", "definition": "The highest point of the lowest path that was found on which the guest can travel without end in at least one direction, counted from the defect's lowest form (a form is a relaxed local minimum), at a fixed charge and spin. As for diffusion in equilibrium, the path needn't pass through that form, though a guest that starts there has to get out of it first. The guest may take a host atom's site while that atom stays beside it (within 3.3 Å for the lowest form, unless the path has a lower one, and about 4.7 Å on the way, or 0.3 Å more in the larger cell). It leaves out the energy to form the defect, and any trapping at others.", "method": "Plane-wave PAW DFT in our DFT code, on the host's r²SCAN lattice, with the supercell fixed and all atoms free. Forms were relaxed from many starts and joined by climbing-image elastic bands, in r²SCAN at 420 eV, in 64 sites with 2×2×2 k-points. The search then went on from its low forms and hops in 216 sites with one mean-value k-point. In all it took 141 relaxations and 122 bands in r²SCAN. r²SCAN's barrier is from single points on the deciding structures, at 520 eV with 2×2×2 k-points. HSE06's adds to each of those the change from r²SCAN to HSE06 in the 64-site cell, where both relaxed the forms and the bands. HSE06 had no search of its own. The barrier has no spin polarisation. Single points at 420 eV, with the searches' k-points, then tested the lowest form and the highest saddle against r²SCAN's triplet and, if that lay under 2.5 eV above, against a start with opposite spins. Warnings about magnetism can come from those. There is no zero-point, thermal, spin–orbit or added dispersion term.", "known_errors": "Against measured barriers of interstitials, r²SCAN missed 13 in covalent semiconductors, mostly silicon, by 0.11 eV on average (at worst 0.75 too low); 5 of H, Li and He in TiO₂, SnO₂ and In₂O₃ by 0.42 eV on average (at worst 1.15 too low); and 10 loosely measured ones, most in nitrides, by 0.43 eV on average (at worst 1.15 too low). HSE06 did about as well. None was of a halogen or in HfO₂, ZrO₂ or Al₂O₃, and a measured barrier can include trapping or be along a harder direction. The search can miss a lower form or path. A second one, with other random starts and twice the effort, moved 3 of 97 barriers by over 0.1 eV. VASP, on the same structures, came within 0.02 eV of 18 r²SCAN barriers of closed-shell defects in hosts with a gap, on average, and 0.11 at worst.", "doubts": ["Some of these results are doubtful; see the notes after them."], "migration_barrier_eV": {"r2SCAN": 1.61, "HSE06": 1.82}, "r2SCAN_barrier_is_for_travel": "in all three dimensions", "directions": {"about": "These are r²SCAN's as relaxed, and those by extent count from form A. Directions and planes are in the conventional cell, and stand for their equivalents, which together may span more dimensions than one path does. All but the lowest had a lighter search, and so are upper bounds.", "r2SCAN_barriers_by_extent_of_travel_eV": {"in all three dimensions": 1.6}}, "path": {"about": "Structures and energies here are r²SCAN's as relaxed, before the final single points, and energies count from form A. A letter stands for all of a form's copies by symmetry, and a hop may be taken either way. Up to five of the lowest forms are listed, with those on the path. Other atoms than those named may lie well off their sites. A hop's end can differ from its form's energy, since with few k-points the copies do, and since nearly alike structures count as one form.", "forms": {"A": {"r2SCAN_energy_eV": 0.0, "is": "S between the sites. Nearest to the guest are 1 Si at 2.08 Å and 1 Ge at 2.20 Å."}, "B": {"r2SCAN_energy_eV": 0.85, "is": "S between the sites. Nearest to the guest are 1 Si at 2.16 Å and 2 Ge at 2.31 to 2.37 Å."}, "C": {"r2SCAN_energy_eV": 1.79, "is": "S between the sites, with a displaced Ge atom 2.7 Å from it. Nearest to the guest are 2 Si at 2.09 to 2.18 Å."}}, "hops": [{"hop": 1, "between": ["A", "A"], "largest_moves": "Ge by 1.2 Å and S by 1.0 Å", "r2SCAN_energies_along_it_eV": [0.0, 0.03, 1.5, 0.43, 0.01, 0.0]}, {"hop": 2, "between": ["A", "A"], "largest_moves": "S by 1.7 Å", "r2SCAN_energies_along_it_eV": [0.0, 0.08, 0.04, 0.03, 0.05, 0.03]}, {"hop": 3, "between": ["A", "A"], "largest_moves": "S by 1.9 Å and Si by 1.0 Å", "r2SCAN_energies_along_it_eV": [0.0, 0.07, 0.18, 1.6, 1.03, 0.56, 0.15], "is_the_highest": true}], "a_sequence_of_hops_that_repeats": [1, 2, 3], "at_the_highest_saddle": "Nearest to the guest are 1 Si at 2.12 Å and 2 Ge at 2.28 to 2.43 Å."}, "other_spins_with_energies_over_this_lowest_form": [{"unpaired_electrons": 2, "lowest_form_eV": {"r2SCAN_in_the_smaller_cell": 1.27}, "top_of_its_path_eV": {"r2SCAN_in_the_smaller_cell": 1.5}}], "r2SCAN_as_relaxed_by_sites_in_the_supercell_eV": {"64": 1.52, "216": 1.6, "64, for the larger cell's form and saddle": 1.52}, "structures": {"about": "The cells are the host's r²SCAN ones. The atoms are those within 4.5 Å of the guest, in Å from it, as r²SCAN relaxed them. The saddle needn't lie beside the lowest form.", "space_group": "F-43m (216)", "conventional_cell_ang": [[5.545, 0.0, 0.0], [0.0, 5.545, 0.0], [0.0, 0.0, 5.545]], "supercell_ang": [[0.0, 0.0, 16.635], [16.635, 0.0, 0.0], [0.0, 16.635, 0.0]], "lowest_form": ["S 0.00 0.00 0.00", "Si -0.42 0.96 1.80", "Ge 1.79 -1.24 -0.31", "Ge -1.66 2.22 0.15", "Si 0.04 -2.37 -1.49", "Si -2.80 0.62 -1.29", "Ge -1.41 -0.81 -2.69", "Si 2.89 0.54 -1.44", "Ge -1.53 -0.76 2.98", "Ge 1.33 1.93 -2.65", "Si -0.08 3.36 -1.27", "Si -2.78 -2.14 1.45", "Ge 1.35 2.05 2.91", "Ge -1.38 -3.55 0.06", "Si 2.82 -2.29 1.51", "Si -0.04 0.57 -4.09", "Ge -4.20 -0.78 0.08"], "highest_saddle": ["S 0.00 0.00 0.00", "Si 2.07 -0.26 -0.34", "Ge -0.54 1.20 -1.86", "Ge -0.17 -2.02 1.34", "Si -1.65 2.45 -0.18", "Si -1.51 -0.50 2.66", "Ge -2.87 0.90 1.23", "Ge 2.97 0.98 1.40", "Si -1.60 -0.51 -3.08", "Si -1.48 -3.31 -0.19", "Si 1.33 2.25 2.59", "Ge -2.86 -1.87 -1.55", "Ge -0.07 3.64 1.19", "Ge 2.85 -2.04 -1.61", "Si 1.38 2.21 -2.86", "Ge -0.06 0.87 3.99", "Si -4.24 -0.49 -0.16", "Si 1.39 -3.28 2.62"]}, "notes_on_the_results": {"doubts": ["The program warned of excitonic_instability at the lowest form or on the highest hop, so an electronic state may not be the lowest.", "At the highest saddle the closed shell isn't the lowest electronic state. With opposite spins free to part, and no net moment, a single point is lower in r²SCAN by 0.03 eV; in HSE06, on r²SCAN's structure in the smaller cell, by 0.14 eV; in HSE06, at its own highest saddle in the smaller cell, by 0.15 eV. The barrier as calculated is the closed shell's, and so may be too high, though another hop, which wasn't tested, could limit its fall."]}, "warnings_in_any_run_including_those_set_aside": {"cutoff_below_recommended": "The cutoff of 420 eV is below the recommended 500 eV.", "lost_moment": "An atom or the cell lost its initial magnetic moment.", "neb_end_point": "The last end point has a residual force of 0.0782 eV/Å, so the barrier from this end point is underestimated.", "changed_spin": "The magnetic moment of an atom or the cell changed by 0.1 Bohr magnetons between two SCF runs.", "neb_electronic_states": "The barrier may be based on energies from two different electronic states.", "excitonic_instability": "This calculation may have missed a lower-energy state that has a band gap or unpaired electrons.", "gap_may_close": "The band gap may be spurious or overestimated because this calculation uses exact exchange with too few k-points.", "barrier_in_doubt": "The path is highest at an end point, so it has no barrier, to the accuracy of force_tolerance."}, "run_times": ["a first look at one charge, with several r²SCAN relaxations side by side, in our DFT code (65 atoms): 581 s on 16 vCPUs (AMD EPYC).", "a stretch of the search, which is many r²SCAN relaxations and elastic bands, in our DFT code, 11 runs (65 to 217 atoms): 373 to 7,454 s each on 16 vCPUs (AMD EPYC).", "r²SCAN single point, in our DFT code, 6 runs (65 atoms): 23 to 50 s each on 16 vCPUs (AMD EPYC).", "r²SCAN single point, at the higher cutoff and on the finer mesh, in our DFT code, 8 runs (217 atoms): 204 to 749 s each on 16 vCPUs (AMD EPYC).", "relaxations in r²SCAN and then in HSE06, in our DFT code, 2 runs (65 atoms): 217 to 687 s each on 16 vCPUs (AMD EPYC).", "elastic bands in r²SCAN and then in HSE06, with their ends' relaxations, in our DFT code, 4 runs (65 atoms): 838 to 1,260 s each on 16 vCPUs (AMD EPYC).", "HSE06 single point, in our DFT code, 2 runs (65 atoms): 185 to 309 s each on 16 vCPUs (AMD EPYC).", "r²SCAN single points that test a closed shell against spin-polarised states, in our DFT code (217 atoms): 905 s on 16 vCPUs (AMD EPYC).", "r²SCAN and HSE06 single points that test a closed shell against spin-polarised states, in our DFT code, 2 runs (65 atoms): 790 to 1,604 s each on 16 vCPUs (AMD EPYC).", "a stretch of the search, which is many r²SCAN relaxations and elastic bands, in our DFT code, 2 runs (217 atoms): 2,448 to 6,618 s each on 32 vCPUs (AMD EPYC).", "elastic bands in r²SCAN and then in HSE06, with their ends' relaxations, in our DFT code, 3 runs (65 atoms): 1,740 to 3,261 s each on 32 vCPUs (AMD EPYC)."]}